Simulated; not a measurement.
{"formula": "Bi6Cr2O15", "space_group": "Ccc2", "property": "elastic stiffness", "method": {"name": "r²SCAN, from the stresses under small strains with the atoms relaxed, at 0 K", "program": "dft", "known_error": "In our tests of r²SCAN on semiconductors and insulators without moments, the bulk modulus was typically 6% from the measured one (167 crystals), and the shear modulus 4%, mostly too high (57)."}, "notes": ["The values leave out spin–orbit coupling."], "caution": "Some of these results are doubtful; see the notes after them.", "structure": {"cell": {"a": 12.466, "b": 19.912, "c": 5.921}, "sites": [["Bi", "8d", 0.0993, 0.2015, -0.0005], ["Bi", "8d", 0.1081, 0.0642, 0.3989], ["Bi", "8d", 0.1817, 0.4326, 1], ["Cr", "8d", 0.131, 0.3378, 0.5285], ["O", "4a", 0, 0, 0.2231], ["O", "8d", 0.0104, 0.1568, 0.2768], ["O", "8d", 0.0493, 0.275, 0.5871], ["O", "8d", 0.0679, 0.4088, 0.5349], ["O", "8d", 0.1555, 0.097, 0.0517], ["O", "8d", 0.1867, 0.3279, 0.2794], ["O", "8d", 0.2245, 0.3408, 0.7301], ["O", "8d", 0.2478, 0.4982, 0.2642]], "relaxed_in": "r²SCAN", "starting_structure": "a calculated one from the Materials Project"}, "values": {"bulk_modulus_GPa": null, "shear_modulus_GPa": null, "young_modulus_GPa": null, "poisson_ratio": null, "elastically_stable": null, "elastic_constants_GPa": null, "density_g_per_cm3": 7.22}, "ground_state": {"method": "r²SCAN", "program": "dft", "energy_above_hull_meV_per_atom": 0, "magnetic_order": "none"}, "notes_on_the_results": {"notes": ["A strain of about 1% moves atoms by up to 0.17 Å, too far for the stresses to be taken as linear in it, so there are no reliable elastic constants. The crystal is very soft along that motion, or unstable. Atoms of the site O6, counting that element's sites in the structure's order, move furthest, one of them roughly along [1−1−1], under the strain ε₃ = +1%, ε₆ = −1.5% (x along a and y in the plane of a and b).", "A linear fit to the stresses all the same gives, in GPa, C₁₁ = 48.5, C₁₂ = 30.7, C₁₃ = 19.0, C₂₂ = 54.5, C₂₃ = 18.0, C₃₃ = 52.3, C₄₄ = 14.7, C₅₅ = 17.4, C₆₆ = 27.0 (atoms relaxed under strains of about 1%, x along a and y in the plane of a and b). Hill's mean of those gives a bulk modulus of 32.2 GPa and a shear modulus of 16.8 GPa. These numbers may be far off, and don't count as results.", "The remaining notes are on the crystal's structure and ground state.", "Without spin–orbit coupling, a wide gap in r²SCAN of an oxide of Bi is typically within about 10% of the measured edge of absorption."]}, "run_times": {"this_property": ["r²SCAN relaxation in a fixed cell for the elastic constants, 6 runs (46 atoms, 32 k-points): from 94 s (7 steps) to 2.3 min (9 steps) on 16 vCPUs (AMD EPYC), summing to 12 min."]}}